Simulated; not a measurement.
{"formula": "Mg3V2O8", "space_group": "Cmce", "property": "Seebeck coefficient against doping and temperature", "of": {"carriers": "holes"}, "method": {"name": "Boltzmann equation at a constant relaxation time, on r²SCAN's bands with spin–orbit coupling", "program": "The DFT code and BoltzTraP2 26.3.1", "known_error": "In our only tests with gaps over 1 eV in r²SCAN, on three oxides and TiCoSb, whose gaps reach 2.2 eV, it fell short of all 14 measured coefficients, typically by a third. Our checks add no k-points between the lines that a note describes, so a value can occasionally be off by several times what they show, above all where many bands cross near an edge, as in a supercell."}, "notes": ["Each mass is that of one parabolic band with as many holes and the same conductivity or Seebeck coefficient.", "The values without an axis are for grains of all orientations side by side.", "While one sign of carrier conducts, the coefficient depends on how the relaxation time changes with energy, and not on its length. The second set of values has scattering in proportion to the density of states, which in doped crystals missed measurements by more, nearly always falling short, and sometimes had the wrong sign.", "Doping only moves the Fermi level in the static crystal's bands, which is crude at 10²¹ per cm³. Phonon drag and polarons are left out, and whether the crystal can be so doped or so heated isn't calculated.", "The remaining notes are on the crystal's structure and ground state.", "In our tests on thirteen oxides of pentavalent V, the gap in r²SCAN was from 13% narrower than the measured one to 30% wider, and more often wider."], "caution": "Some of these results are doubtful; see the notes after them.", "values": {"net_doping_per_cm3": [1e+18, 1e+19, 1e+20, 1e+21], "seebeck_coefficient_microvolt_per_K": {"300 K": [669, 471, 277, 111], "600 K": [770, 571, 374, 188], "900 K": [826, 628, 430, 237]}, "seebeck_coefficient_with_scattering_by_density_of_states_microvolt_per_K": {"300 K": [611, 413, 218, 44], "600 K": [700, 501, 304, 114], "900 K": [759, 561, 363, 170]}, "seebeck_coefficient_by_axis_microvolt_per_K": {"a": {"300 K": [675, 477, 283, 120], "600 K": [770, 572, 374, 184], "900 K": [817, 619, 421, 225]}, "b": {"300 K": [659, 461, 264, 89], "600 K": [781, 583, 386, 210], "900 K": [864, 666, 469, 281]}, "c": {"300 K": [668, 470, 276, 112], "600 K": [765, 567, 370, 182], "900 K": [null, null, null, null]}}, "conductivity_over_relaxation_time_1e18_per_ohm_m_s": {"300 K": [0.0065, 0.065, 0.64, 5.2], "600 K": [0.0042, 0.042, 0.41, 3.6], "900 K": [0.0028, 0.028, 0.28, 2.6]}, "conductivity_over_relaxation_time_by_axis_1e18_per_ohm_m_s": {"a": {"300 K": [0.0071, 0.071, 0.7, 6.0], "600 K": [0.0048, 0.048, 0.47, 4.1], "900 K": [0.0032, 0.032, 0.31, 2.9]}, "b": {"300 K": [0.0035, 0.035, 0.34, 2.4], "600 K": [0.0022, 0.022, 0.21, 1.8], "900 K": [0.0016, 0.016, 0.16, 1.5]}, "c": {"300 K": [0.009, 0.09, 0.88, 7.2], "600 K": [0.0057, 0.057, 0.56, 4.8], "900 K": [null, null, null, null]}}, "fermi_level_below_the_valence_band_top_eV": {"300 K": [-0.14, -0.08, -0.02, 0.07], "600 K": [-0.35, -0.23, -0.11, 0.02], "900 K": [-0.59, -0.41, -0.23, -0.04]}, "conductivity_mass_in_electron_masses": {"300 K": [4.3, 4.3, 4.4, 5.4], "600 K": [6.7, 6.7, 6.8, 7.8], "900 K": [9.9, 9.9, 10, 11]}, "seebeck_mass_in_electron_masses": {"300 K": [3.9, 3.9, 3.9, 4.1], "600 K": [4.2, 4.2, 4.3, 4.3], "900 K": [4.4, 4.4, 4.4, 4.4]}, "highest_power_factor_over_relaxation_time_1e10_W_per_m_K2_s": {"300 K": 6.9, "600 K": 13, "900 K": 14}, "doping_at_that_power_factor_per_cm3": {"300 K": 5e+20, "600 K": 1e+21, "900 K": 1e+21}, "seebeck_coefficient_at_that_power_factor_microvolt_per_K": {"300 K": 154, "600 K": 188, "900 K": 237}, "gap_of_these_bands_eV": 3.72}, "structure": {"cell": {"a": 6.032, "b": 11.436, "c": 8.292}, "sites": [["Mg", "4a", 0, 0, 0], ["Mg", "8e", 0.25, 0.1357, 0.25], ["V", "8f", 0, 0.1203, 0.6197], ["O", "8f", 0, 0.0024, 0.2458], ["O", "8f", 0, 0.2482, 0.7262], ["O", "16g", 0.2285, 0.1176, 0.501]], "relaxed_in": "r²SCAN", "starting_structure": "a calculated one from the Materials Project"}, "ground_state": {"method": "r²SCAN", "program": "dft", "energy_above_hull_meV_per_atom": 0, "magnetic_order": "none"}, "notes_on_the_results": {"notes": ["The bands have a gap of 3.72 eV, against a gap of 3.72 eV without spin–orbit coupling.", "Within 0.3 eV of their top, the valence bands have maxima at the zone-boundary point k = (0, 1, 0) (one valley), at the zone-boundary point k = (0, 1, 0) (one valley, 0.14 eV lower), at the zone-boundary point k = (0, 0, 0.5) (one valley, 0.16 eV lower), at a point near k = (0.64, 0, 0.5) (2 valleys, 0.18 eV lower) and further off at other points. Here k is in the reciprocal axes of the conventional cell. Valleys with a barrier of under 15 meV between them count as one. Where two bands cross, the interpolation can make the crossing look like a valley.", "The sums count the calculated bands' states within 1.2 eV of the band edges, with BoltzTraP2's limit on the Fermi function's argument (fd._FD_XMAX) set to 60. For the second set, our script finds the mean squared velocity at each energy in bins of 0.005 meV, on up to eight randomly shifted k-meshes.", "BoltzTraP2 interpolated the bands from 198 k-points that symmetry leaves distinct, and misses further points near the edges by about 2 meV. The crystal's lattice planes lie up to 8.3 Å apart, so each k-point near a band edge was put on a line of 16 across the zone, at right angles to those planes. As a check, the sums were repeated with lines of half as many, and with a Fourier series that is smoother from one line to the next, each time with other random shifts. That changes the given tables of Seebeck coefficients and conductivities by 5% or less, with a coefficient's size taken as at least 86 μV/K and at most 500. Any that it changes by over 5%, or doesn't give, is null, as is an axis's coefficient wherever its conductivity is. So is any mass or power factor that rests on one, or itself changes by over 10%, or whose best doping isn't settled.", "The highest power factor is sought among the dopings of 10¹⁷ to 10²¹ per cm³ that give the coefficient the carriers' own sign, and leave the Fermi level within 0.5 eV of the gap. At 600 and 900 K it is still rising at one of those limits.", "The remaining notes are on the crystal's structure and ground state.", "Learned potentials relaxed some other structures of this formula and put them higher, and DFT didn't calculate them, so one may still be lower."]}, "run_times": {"this_property": ["r²SCAN+SOC single point with band energies, 3 runs (26 atoms, 45 k-points): from 24 s (bands at 34 k-points) to 58 s (bands at 148 k-points) on 16 vCPUs, summing to 1.9 min.", "BoltzTraP2, band interpolation and Boltzmann transport, 3 runs (26 atoms, 26 bands): from 34 s (104 irreducible k-points) to 38 s (198 irreducible k-points) on 4 vCPUs (AMD EPYC), summing to 1.8 min.", "BoltzTraP2, band interpolation and search for valleys (26 atoms, 26 bands, 56 irreducible k-points): 2 s on 4 vCPUs (AMD EPYC).", "Together these used 38 vCPU-minutes."]}}